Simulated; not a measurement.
{"series": "CH2CHCH* → CH2CCH* + H* on RhAl(110)", "what_changes": "the layer that covers the face", "about": "These values are gathered from the members' own records, and the series may have further members that aren't given here. A pair of members is compared in the methods that have both. The methods disagree on it if two put it in opposite orders, each by more than any stated margin, and it's otherwise too close to tell if one is within that margin. Signs are counted likewise. A percentage is null where the mean size is within the margin. Agreement between methods doesn't show that they're right.", "quantities": [{"quantity": "the top above the reactants, in eV", "methods_and_checks": ["Plane-wave PAW DFT. rev-vdW-DF2 made the structures and vibrations, from starts that learned potentials proposed, and r²SCAN+rVV10, optB88-vdW and RPBE are single points on those structures. optB88-vdW is close kin to rev-vdW-DF2, so their agreement shows little. RPBE has no dispersion, so it binds large fragments too weakly, to the slab and to each other. A star marks what is adsorbed. Energies are electronic, with no zero-point energy unless they say so. PET-MAD ran with D3 dispersion. A covered cell keeps its whole layer, and no barrier to getting through that is counted. Against 15 barriers of small molecules on Ru, Rh, Ir and NiAl, derived from measurements (three are those of functionals that match molecular beams, one of them RPBE), the mean absolute error was 0.41 eV (46% of the mean size) in rev-vdW-DF2, 0.50 (55%) in r²SCAN+rVV10, 0.35 (39%) in optB88-vdW and 0.16 (18%) in RPBE. On average rev-vdW-DF2 put the 7 from the gas 0.56 eV (77%) too low, the 5 splittings on the surface 0.29 eV (31%) too low and the 3 recombinations 0.28 eV (22%) too high. In rev-vdW-DF2, 29 differences between them of over 0.2 eV (0.87 on average) were 58% off, and 86% had the right sign. So rev-vdW-DF2 missed our pass mark (0.2 eV and 25%, with differences under 50% off and 85% right in sign). RPBE met it. Trends between faces are barely tested. No measured case had a halogen, a precursor or a large ligand, or was on Mo or a silicide. That check is of clean faces. Among spectators only two values were checked, water's binding among O on Ru and CO's barrier to burning among O on Rh (with 0.44 of a layer, against the measured 0.5), and the mean absolute error was 0.18 eV (20% of the mean size) in rev-vdW-DF2, 0.33 (37%) in r²SCAN+rVV10, 0.18 (21%) in optB88-vdW and 0.27 (30%) in RPBE. These are too few for a pass."], "members": [{"member": "none", "rev-vdW-DF2": 0.82, "r²SCAN+rVV10": 0.85, "optB88-vdW": 0.89, "RPBE": 0.94}, {"member": "Al(CH3)*, 6 in the cell, or 5.9 a nm²", "note": "On the lowest proposed path DFT couldn't converge this step's saddle, so the barrier is only an estimate, which may be too high or too low. Its own record lists doubts. ", "r²SCAN+rVV10": 1.23, "optB88-vdW": 1.28, "RPBE": 1.4}]}]}